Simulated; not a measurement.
{"formula": "InAlS3", "space_group": "Cmc2_1", "property": "Seebeck coefficient against doping and temperature", "of": {"carriers": "holes"}, "method": {"name": "Boltzmann equation at a constant relaxation time, on HSE06's bands with spin–orbit coupling, as our own script fitted them to its levels and r²SCAN's", "program": "The DFT code and BoltzTraP2 26.3.1", "known_error": "In our only tests with gaps over 1 eV in r²SCAN, on three oxides and TiCoSb, whose gaps reach 2.2 eV, it fell short of all 14 measured coefficients, typically by a third. Our checks add no k-points between the lines that a note describes, so a value can occasionally be off by several times what they show, above all where many bands cross near an edge, as in a supercell."}, "notes": ["Each mass is that of one parabolic band with as many holes and the same conductivity or Seebeck coefficient.", "The values without an axis are for grains of all orientations side by side.", "While one sign of carrier conducts, the coefficient depends on how the relaxation time changes with energy, and not on its length. The second set of values has scattering in proportion to the density of states, which in doped crystals missed measurements by more, nearly always falling short, and sometimes had the wrong sign.", "Doping only moves the Fermi level in the static crystal's bands, which is crude at 10²¹ per cm³. Phonon drag and polarons are left out, and whether the crystal can be so doped or so heated isn't calculated.", "The remaining notes are on the crystal's structure and ground state.", "The gap in r²SCAN+rVV10 is typically 20 to 30% too narrow, by our tests."], "caution": "Some of these results are doubtful; see the notes after them.", "values": {"net_doping_per_cm3": [1e+18, 1e+19, 1e+20, 1e+21], "seebeck_coefficient_microvolt_per_K": {"300 K": [589, 392, 208, 80], "600 K": [698, 500, 306, 133], "900 K": [751, 553, 356, 169]}, "seebeck_coefficient_with_scattering_by_density_of_states_microvolt_per_K": {"300 K": [524, 328, 144, 49], "600 K": [628, 430, 238, 92], "900 K": [690, 492, 297, 126]}, "seebeck_coefficient_by_axis_microvolt_per_K": {"a": {"300 K": [614, 417, 229, 85], "600 K": [714, 516, 320, 139], "900 K": [762, 564, 366, 176]}, "b": {"300 K": [577, 380, 196, 74], "600 K": [686, 488, 295, 127], "900 K": [741, 543, 347, 162]}, "c": {"300 K": [590, 393, 209, 84], "600 K": [702, 504, 310, 135], "900 K": [754, 556, 359, 171]}}, "conductivity_over_relaxation_time_1e18_per_ohm_m_s": {"300 K": [0.024, 0.24, 2.3, 21], "600 K": [0.022, 0.22, 2.2, 20], "900 K": [0.02, 0.2, 2.0, 19]}, "conductivity_over_relaxation_time_by_axis_1e18_per_ohm_m_s": {"a": {"300 K": [0.019, 0.19, 2.0, 22], "600 K": [0.02, 0.2, 2.1, 21], "900 K": [0.02, 0.2, 2.0, 20]}, "b": {"300 K": [0.039, 0.39, 3.7, 29], "600 K": [0.032, 0.32, 3.2, 28], "900 K": [0.028, 0.28, 2.8, 25]}, "c": {"300 K": [0.013, 0.13, 1.3, 12], "600 K": [0.012, 0.12, 1.2, 12], "900 K": [0.012, 0.12, 1.2, 11]}}, "fermi_level_below_the_valence_band_top_eV": {"300 K": [-0.11, -0.05, 0.02, 0.15], "600 K": [-0.28, -0.16, -0.04, 0.13], "900 K": [-0.48, -0.3, -0.12, 0.1]}, "conductivity_mass_in_electron_masses": {"300 K": [1.2, 1.2, 1.2, 1.3], "600 K": [1.3, 1.3, 1.3, 1.4], "900 K": [1.4, 1.4, 1.4, 1.5]}, "seebeck_mass_in_electron_masses": {"300 K": [2.1, 2.1, 2.2, 2.8], "600 K": [2.4, 2.4, 2.5, 2.6], "900 K": [2.4, 2.4, 2.5, 2.4]}, "highest_power_factor_over_relaxation_time_1e10_W_per_m_K2_s": {"300 K": 14, "600 K": 35, "900 K": 53}, "doping_at_that_power_factor_per_cm3": {"300 K": 7e+20, "600 K": 8e+20, "900 K": 1e+21}, "seebeck_coefficient_at_that_power_factor_microvolt_per_K": {"300 K": 99, "600 K": 146, "900 K": 169}, "with_a_coefficient_of_at_least_100_microvolt_per_K": {"highest_power_factor_over_relaxation_time_1e10_W_per_m_K2_s": {"300 K": 14}, "doping_at_that_power_factor_per_cm3": {"300 K": 6e+20}, "seebeck_coefficient_at_that_power_factor_microvolt_per_K": {"300 K": 101}}, "gap_of_these_bands_eV": 3.0}, "structure": {"cell": {"a": 3.756, "b": 18.111, "c": 6.151}, "sites": [["In", "4a", 0, 0.1163, 0], ["Al", "4a", 0, 0.3294, 0.0484], ["S", "4a", 0, 0.1085, 0.3883], ["S", "4a", 0, 0.2328, 0.7684], ["S", "4a", 0, 0.4346, 0.2968]], "relaxed_in": "r²SCAN+rVV10", "starting_structure": "a calculated one from the Alexandria database"}, "ground_state": {"method": "r²SCAN+rVV10", "program": "dft", "energy_above_hull_meV_per_atom": 77, "magnetic_order": "none"}, "notes_on_the_results": {"notes": ["The bands are r²SCAN's, corrected by a fit to HSE06's own levels at 46 k-points. Near the edges the fit misses a point that is left out of it by about 6 meV, on average.", "The bands have a gap of 3.00 eV, against a gap of 2.44 eV in r²SCAN with spin–orbit coupling.", "Within 0.3 eV of their top, the valence bands have maxima at Γ (one valley), at Γ (one valley, 0.07 eV lower) and at the zone-boundary point k = (0, 0, 0.5) (one valley, in one spin–orbit branch, 0.26 eV lower). Here k is in the reciprocal axes of the conventional cell. Valleys with a barrier of under 15 meV between them count as one. Where the coupling parts the spins, a valley that is named for a point may lie beside it. Where two bands cross, the interpolation can make the crossing look like a valley.", "The sums count the calculated bands' states within 1.2 eV of the band edges, with BoltzTraP2's limit on the Fermi function's argument (fd._FD_XMAX) set to 60. For the second set, our script finds the mean squared velocity at each energy in bins of 0.005 meV, on up to eight randomly shifted k-meshes.", "BoltzTraP2 interpolated the bands from 492 k-points that symmetry leaves distinct, and misses further points near the edges by about 1 meV. The crystal's lattice planes lie up to 9.1 Å apart, so each k-point near a band edge was put on a line of 16 across the zone, at right angles to those planes. As a check, the sums were repeated with lines of half as many, and with a Fourier series that is smoother from one line to the next, each time with other random shifts. That changes the given tables of Seebeck coefficients and conductivities by 1% or less, with a coefficient's size taken as at least 86 μV/K and at most 500.", "The highest power factor is sought among the dopings of 10¹⁷ to 10²¹ per cm³ that give the coefficient the carriers' own sign, and leave the Fermi level within 0.5 eV of the gap. At 900 K it is still rising at one of those limits. At 300 K its coefficient is under 100 μV/K in size, so the carriers' own conduction of heat would leave a poor thermoelectric.", "The remaining notes are on the crystal's structure and ground state.", "Another structure of this formula, one from the Materials Project in space group P6_1, lies 73 meV per atom below the crystal."]}, "run_times": {"this_property": ["r²SCAN single point, 2 runs (10 atoms): 7 s (48 k-points) and 17 s (200 k-points) on 4 vCPUs (AMD EPYC).", "r²SCAN single point with band energies, 3 runs (10 atoms, 48 k-points): from 11 s (bands at 14 k-points) to 21 s (bands at 63 k-points) on 4 vCPUs (AMD EPYC), summing to 51 s.", "r²SCAN+SOC single point with band energies, 4 runs (10 atoms, 48 k-points): from 9 s (bands at 42 k-points) to 65 s (bands at 132 k-points) on 16 vCPUs, summing to 1.7 min.", "r²SCAN+SOC single point with band energies (10 atoms, 48 k-points, bands at 5 k-points): 36 s on 4 vCPUs (Intel Xeon).", "Gaussian-process model of a hybrid's correction to the bands, 3 runs: 2 to 3 s each on 4 vCPUs (AMD EPYC), summing to 7 s.", "HSE06+SOC single point with band energies, 2 runs (10 atoms, 36 k-points, light settings): 2.1 min (bands at 15 k-points) and 3.0 min (bands at 19 k-points) on 16 vCPUs (Intel Xeon).", "r²SCAN+SOC single point with band energies, 2 runs (10 atoms, 48 k-points): 36 s (bands at 160 k-points) and 44 s (bands at 161 k-points) on 16 vCPUs (Intel Xeon).", "BoltzTraP2, band interpolation and Boltzmann transport, 3 runs (10 atoms, 22 bands): from 28 s to 36 s (both of those: 492 irreducible k-points) on 4 vCPUs (AMD EPYC), summing to 96 s.", "BoltzTraP2, band interpolation and search for valleys (10 atoms, 22 bands, 177 irreducible k-points): 4 s on 4 vCPUs (AMD EPYC).", "Together these used 2.4 vCPU-hours."]}}